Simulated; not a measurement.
{"material": "amorphous Zr₀.₆Si₀.₄O₂ on 4H-SiC", "family": "amorphous insulators on GaN and silicon carbide", "design": {"channel": "4H-SiC", "host": "Zr", "guest": "Si", "share": 0.4, "nitrogen": 0}, "what": "one periodic stack of amorphous Zr₀.₆Si₀.₄O₂ and 4H-SiC(0001), with two interfaces", "formula": "Zr20C120H24O78Si133", "method": "Quenched from the melt with the learned potential PET-MAD, and partly relaxed in r²SCAN with the channel's inner planes held. The barriers use this stack's line-up, HSE06 edges for the channel, and dielectric-dependent PBE0 edges for the vibrating glass. The channel is two mirrored halves, whose backs are capped with hydrogen and face each other across a gap.", "check_against_measurements": {"summary": "Barriers for holes were compared with 18 photoemission values from three groups, mostly of simple oxides on GaN. A change of insulator within one group's values was 0.63 eV off, against 1.03 eV for predicting no change, but among the metal oxides alone it was hardly better than predicting no change. Barriers for electrons failed the same check (1.6 eV off, no better than no change), and oxynitrides, the interface's own dipole and the other properties are unchecked.", "properties": {"barrier for holes": {"bar": "missed, with an error in a change of 0.63 eV, where 0.5 was allowed and predicting no change gives 1.03", "least_change_taken_as_resolved": "0.65 eV"}}, "failed": {"barrier for electrons": "an error in a change of 1.63 eV, against a bar of 0.50 and 1.60 for predicting no change"}}, "known_limit": "Against 12 measured cases on GaN and SiC, ten of this method's conduction edges were within about 0.8 eV, as often high as low. MgO's was about 3 eV too low, and that of an oxide of Al and Ti 1.5 eV too high. So a change in the barrier for electrons between insulators was no better than predicting none.", "caveats": ["By our own rule, a cell is partly crystallised if its cations' strongest Bragg peak is over half a perfect crystal's. Glassy ones have 0.15 to 0.4 of it, and some lie between.", "The hybrid's gaps of these glasses can miss those of real films by about 2 eV either way. Silica's is 9.9 eV against a measured 8.9 (Afanas'ev and Stesmans, 2000), and MgO's barriers on GaN are 2.3 eV for holes and 0.1 for electrons, against a measured 1.2 and 2.8 (Supardan and colleagues, 2019)."], "quench_ps": 13.8, "partly_crystallised": false, "strongest_bragg_peak_of_the_cations": 0.326, "barriers_ev": {"electrons": 0.07, "holes": 3.521}, "r2scan_gap_at_one_k_point_ev": 1.992, "largest_force_left_ev_angstrom": 0.192, "structure_from_learned_potential": {"lattice_angstrom": [[9.228, 5.328, 0.0], [-9.228, 5.328, 0.0], [0.0, 0.0, 45.646]], "sites_fractional": [["Si", 0.0024, 0.5047, 0.5999], ["Si", 0.1684, 0.8387, 0.5996], ["Si", 0.0003, 0.004, 0.5999], ["Si", 0.1682, 0.3367, 0.6015], ["Si", 0.3357, 0.6711, 0.6002], ["Si", 0.3347, 0.17, 0.5989], ["Si", 0.5023, 0.504, 0.6008], ["Si", 0.6693, 0.8366, 0.6], ["Si", 0.4979, 0.0044, 0.601], ["Si", 0.6714, 0.3365, 0.6018], ["Si", 0.8355, 0.6699, 0.6006], ["Si", 0.8339, 0.1701, 0.6017], ["C", 0.1691, 0.6712, 0.5869], ["C", 0.3342, 0.0031, 0.5852], ["C", 0.1674, 0.1705, 0.5868], ["C", 0.3342, 0.5025, 0.587], ["C", 0.5023, 0.8385, 0.5872], ["C", 0.5034, 0.3374, 0.5875], ["C", 0.6685, 0.6694, 0.5865], ["C", 0.8339, 0.0038, 0.5867], ["C", 0.6664, 0.1679, 0.5872], ["C", 0.8351, 0.5038, 0.5866], ["C", 0.001, 0.8366, 0.5864], ["C", 0.0018, 0.336, 0.587], ["Si", 0.167, 0.6674, 0.5454], ["Si", 0.3337, 0.0004, 0.5447], ["Si", 0.1665, 0.1675, 0.5453], ["Si", 0.3331, 0.5001, 0.5455], ["Si", 0.5006, 0.8346, 0.5455], ["Si", 0.501, 0.3342, 0.5457], ["Si", 0.667, 0.6669, 0.5453], ["Si", 0.8331, 0.0008, 0.5454], ["Si", 0.6664, 0.1666, 0.5458], ["Si", 0.8333, 0.5005, 0.5455], ["Si", 0.0, 0.8337, 0.5452], ["Si", 0.0003, 0.3335, 0.5456], ["C", 0.1667, 0.5, 0.5315], ["C", 0.3333, 0.8333, 0.5315], ["C", 0.1667, 1.0, 0.5315], ["C", 0.3333, 0.3333, 0.5315], ["C", 0.5, 0.6667, 0.5315], ["C", 0.5, 0.1667, 0.5315], ["C", 0.6667, 0.5, 0.5315], ["C", 0.8333, 0.8333, 0.5315], ["C", 0.6667, 1.0, 0.5315], ["C", 0.8333, 0.3333, 0.5315], ["C", 0.0, 0.6667, 0.5315], ["C", 0.0, 0.1667, 0.5315], ["Si", 0.1667, 0.5, 0.49], ["Si", 0.3333, 0.8333, 0.49], ["Si", 0.1667, 1.0, 0.49], ["Si", 0.3333, 0.3333, 0.49], ["Si", 0.5, 0.6667, 0.49], ["Si", 0.5, 0.1667, 0.49], ["Si", 0.6667, 0.5, 0.49], ["Si", 0.8333, 0.8333, 0.49], ["Si", 0.6667, 1.0, 0.49], ["Si", 0.8333, 0.3333, 0.49], ["Si", 0.0, 0.6667, 0.49], ["Si", 0.0, 0.1667, 0.49], ["C", 0.1667, 0.6667, 0.4762], ["C", 0.3333, 0.0, 0.4762], ["C", 0.1667, 0.1667, 0.4762], ["C", 0.3333, 0.5, 0.4762], ["C", 0.5, 0.8333, 0.4762], ["C", 0.5, 0.3333, 0.4762], ["C", 0.6667, 0.6667, 0.4762], ["C", 0.8333, 0.0, 0.4762], ["C", 0.6667, 0.1667, 0.4762], ["C", 0.8333, 0.5, 0.4762], ["C", 0.0, 0.8333, 0.4762], ["C", 0.0, 0.3333, 0.4762], ["Si", 0.1667, 0.6667, 0.4349], ["Si", 0.3333, 0.0, 0.4349], ["Si", 0.1667, 0.1667, 0.4349], ["Si", 0.3333, 0.5, 0.4349], ["Si", 0.5, 0.8333, 0.4349], ["Si", 0.5, 0.3333, 0.4349], ["Si", 0.6667, 0.6667, 0.4349], ["Si", 0.8333, 0.0, 0.4349], ["Si", 0.6667, 0.1667, 0.4349], ["Si", 0.8333, 0.5, 0.4349], ["Si", 0.0, 0.8333, 0.4349], ["Si", 0.0, 0.3333, 0.4349], ["C", 1.0, 0.5, 0.4212], ["C", 0.1667, 0.8333, 0.4212], ["C", 0.0, 0.0, 0.4212], ["C", 0.1667, 0.3333, 0.4212], ["C", 0.3333, 0.6667, 0.4212], ["C", 0.3333, 0.1667, 0.4212], ["C", 0.5, 0.5, 0.4212], ["C", 0.6667, 0.8333, 0.4212], ["C", 0.5, 1.0, 0.4212], ["C", 0.6667, 0.3333, 0.4212], ["C", 0.8333, 0.6667, 0.4212], ["C", 0.8333, 0.1667, 0.4212], ["Si", 1.0, 0.5, 0.3797], ["Si", 0.1667, 0.8333, 0.3797], ["Si", 0.0, 0.0, 0.3797], ["Si", 0.1667, 0.3333, 0.3797], ["Si", 0.3333, 0.6667, 0.3797], ["Si", 0.3333, 0.1667, 0.3797], ["Si", 0.5, 0.5, 0.3797], ["Si", 0.6667, 0.8333, 0.3797], ["Si", 0.5, 1.0, 0.3797], ["Si", 0.6667, 0.3333, 0.3797], ["Si", 0.8333, 0.6667, 0.3797], ["Si", 0.8333, 0.1667, 0.3797], ["C", 0.1667, 0.6667, 0.3659], ["C", 0.3333, 0.0, 0.3659], ["C", 0.1667, 0.1667, 0.3659], ["C", 0.3333, 0.5, 0.3659], ["C", 0.5, 0.8333, 0.3659], ["C", 0.5, 0.3333, 0.3659], ["C", 0.6667, 0.6667, 0.3659], ["C", 0.8333, 0.0, 0.3659], ["C", 0.6667, 0.1667, 0.3659], ["C", 0.8333, 0.5, 0.3659], ["C", 0.0, 0.8333, 0.3659], ["C", 0.0, 0.3333, 0.3659], ["H", 0.1667, 0.6667, 0.3425], ["H", 0.3333, 0.0, 0.3425], ["H", 0.1667, 0.1667, 0.3425], ["H", 0.3333, 0.5, 0.3425], ["H", 0.5, 0.8333, 0.3425], ["H", 0.5, 0.3333, 0.3425], ["H", 0.6667, 0.6667, 0.3425], ["H", 0.8333, 0.0, 0.3425], ["H", 0.6667, 0.1667, 0.3425], ["H", 0.8333, 0.5, 0.3425], ["H", 0.0, 0.8333, 0.3425], ["H", 0.0, 0.3333, 0.3425], ["Si", 0.0007, 0.5028, 0.0018], ["Si", 0.1674, 0.8338, 0.9997], ["Si", 0.001, 0.0056, 0.9981], ["Si", 0.1637, 0.3357, 0.0014], ["Si", 0.3332, 0.6686, 0.0012], ["Si", 0.336, 0.1716, 0.9993], ["Si", 0.4945, 0.4964, 0.9993], ["Si", 0.6673, 0.8344, 0.9992], ["Si", 0.5067, 0.007, 0.9977], ["Si", 0.6682, 0.3355, 0.0003], ["Si", 0.8313, 0.6657, 0.0], ["Si", 0.8369, 0.1735, 0.0004], ["C", 0.1676, 0.6696, 0.0153], ["C", 0.3357, 0.0026, 0.0118], ["C", 0.168, 0.1689, 0.0137], ["C", 0.3331, 0.5019, 0.014], ["C", 0.5014, 0.8371, 0.0127], ["C", 0.5014, 0.3355, 0.0141], ["C", 0.6632, 0.6656, 0.013], ["C", 0.8334, 0.0025, 0.013], ["C", 0.6684, 0.1696, 0.014], ["C", 0.8337, 0.5015, 0.0144], ["C", 0.0002, 0.8362, 0.0122], ["C", 0.9997, 0.3368, 0.0153], ["Si", 0.1668, 0.6672, 0.0558], ["Si", 0.334, 0.0005, 0.0543], ["Si", 0.1668, 0.1666, 0.0549], ["Si", 0.3336, 0.5003, 0.0553], ["Si", 0.5006, 0.8346, 0.0546], ["Si", 0.5002, 0.3338, 0.0551], ["Si", 0.6657, 0.6662, 0.0547], ["Si", 0.8333, 0.0003, 0.0546], ["Si", 0.6668, 0.1669, 0.055], ["Si", 0.8332, 0.5, 0.0554], ["Si", 0.0002, 0.8341, 0.0544], ["Si", 0.9996, 0.3337, 0.0558], ["C", 0.1667, 0.5, 0.0688], ["C", 0.3333, 0.8333, 0.0688], ["C", 0.1667, 1.0, 0.0688], ["C", 0.3333, 0.3333, 0.0688], ["C", 0.5, 0.6667, 0.0688], ["C", 0.5, 0.1667, 0.0688], ["C", 0.6667, 0.5, 0.0688], ["C", 0.8333, 0.8333, 0.0688], ["C", 0.6667, 1.0, 0.0688], ["C", 0.8333, 0.3333, 0.0688], ["C", 0.0, 0.6667, 0.0688], ["C", 0.0, 0.1667, 0.0688], ["Si", 0.1667, 0.5, 0.1103], ["Si", 0.3333, 0.8333, 0.1103], ["Si", 0.1667, 1.0, 0.1103], ["Si", 0.3333, 0.3333, 0.1103], ["Si", 0.5, 0.6667, 0.1103], ["Si", 0.5, 0.1667, 0.1103], ["Si", 0.6667, 0.5, 0.1103], ["Si", 0.8333, 0.8333, 0.1103], ["Si", 0.6667, 1.0, 0.1103], ["Si", 0.8333, 0.3333, 0.1103], ["Si", 0.0, 0.6667, 0.1103], ["Si", 0.0, 0.1667, 0.1103], ["C", 0.1667, 0.6667, 0.1241], ["C", 0.3333, 0.0, 0.1241], ["C", 0.1667, 0.1667, 0.1241], ["C", 0.3333, 0.5, 0.1241], ["C", 0.5, 0.8333, 0.1241], ["C", 0.5, 0.3333, 0.1241], ["C", 0.6667, 0.6667, 0.1241], ["C", 0.8333, 0.0, 0.1241], ["C", 0.6667, 0.1667, 0.1241], ["C", 0.8333, 0.5, 0.1241], ["C", 0.0, 0.8333, 0.1241], ["C", 0.0, 0.3333, 0.1241], ["Si", 0.1667, 0.6667, 0.1655], ["Si", 0.3333, 0.0, 0.1655], ["Si", 0.1667, 0.1667, 0.1655], ["Si", 0.3333, 0.5, 0.1655], ["Si", 0.5, 0.8333, 0.1655], ["Si", 0.5, 0.3333, 0.1655], ["Si", 0.6667, 0.6667, 0.1655], ["Si", 0.8333, 0.0, 0.1655], ["Si", 0.6667, 0.1667, 0.1655], ["Si", 0.8333, 0.5, 0.1655], ["Si", 0.0, 0.8333, 0.1655], ["Si", 0.0, 0.3333, 0.1655], ["C", 1.0, 0.5, 0.1792], ["C", 0.1667, 0.8333, 0.1792], ["C", 0.0, 0.0, 0.1792], ["C", 0.1667, 0.3333, 0.1792], ["C", 0.3333, 0.6667, 0.1792], ["C", 0.3333, 0.1667, 0.1792], ["C", 0.5, 0.5, 0.1792], ["C", 0.6667, 0.8333, 0.1792], ["C", 0.5, 1.0, 0.1792], ["C", 0.6667, 0.3333, 0.1792], ["C", 0.8333, 0.6667, 0.1792], ["C", 0.8333, 0.1667, 0.1792], ["Si", 1.0, 0.5, 0.2206], ["Si", 0.1667, 0.8333, 0.2206], ["Si", 0.0, 0.0, 0.2206], ["Si", 0.1667, 0.3333, 0.2206], ["Si", 0.3333, 0.6667, 0.2206], ["Si", 0.3333, 0.1667, 0.2206], ["Si", 0.5, 0.5, 0.2206], ["Si", 0.6667, 0.8333, 0.2206], ["Si", 0.5, 1.0, 0.2206], ["Si", 0.6667, 0.3333, 0.2206], ["Si", 0.8333, 0.6667, 0.2206], ["Si", 0.8333, 0.1667, 0.2206], ["C", 0.1667, 0.6667, 0.2345], ["C", 0.3333, 0.0, 0.2345], ["C", 0.1667, 0.1667, 0.2345], ["C", 0.3333, 0.5, 0.2345], ["C", 0.5, 0.8333, 0.2345], ["C", 0.5, 0.3333, 0.2345], ["C", 0.6667, 0.6667, 0.2345], ["C", 0.8333, 0.0, 0.2345], ["C", 0.6667, 0.1667, 0.2345], ["C", 0.8333, 0.5, 0.2345], ["C", 0.0, 0.8333, 0.2345], ["C", 0.0, 0.3333, 0.2345], ["H", 0.1667, 0.6667, 0.2579], ["H", 0.3333, 0.0, 0.2579], ["H", 0.1667, 0.1667, 0.2579], ["H", 0.3333, 0.5, 0.2579], ["H", 0.5, 0.8333, 0.2579], ["H", 0.5, 0.3333, 0.2579], ["H", 0.6667, 0.6667, 0.2579], ["H", 0.8333, 0.0, 0.2579], ["H", 0.6667, 0.1667, 0.2579], ["H", 0.8333, 0.5, 0.2579], ["H", 0.0, 0.8333, 0.2579], ["H", 0.0, 0.3333, 0.2579], ["O", 0.8159, 0.7629, 0.8591], ["O", 0.863, 0.4286, 0.8549], ["O", 0.1557, 0.5796, 0.8626], ["O", 0.1938, 0.2146, 0.6887], ["Zr", 0.7203, 0.5076, 0.9325], ["O", 0.8168, 0.6467, 0.965], ["Si", 0.711, 0.4191, 0.7222], ["Zr", 0.2749, 0.6008, 0.7203], ["O", 0.3514, 0.6798, 0.6359], ["O", 0.1181, 0.6303, 0.7344], ["O", 0.7288, 0.3711, 0.8044], ["Si", 0.1715, 0.3416, 0.6729], ["O", 0.0106, 0.9237, 0.6941], ["O", 0.8374, 0.1825, 0.6371], ["O", 0.4073, 0.7761, 0.8081], ["Zr", 0.9771, 0.1868, 0.7862], ["Zr", 0.1818, 0.0236, 0.7793], ["O", 0.434, 0.7675, 0.6976], ["O", 0.4239, 0.7526, 0.7529], ["Zr", 0.0003, 0.6473, 0.7652], ["O", 0.169, 0.2133, 0.7764], ["Zr", 0.6159, 0.8584, 0.723], ["O", 0.5232, 0.0764, 0.8188], ["O", 0.5206, 0.3732, 0.9184], ["O", 0.7557, 0.7616, 0.9154], ["O", 0.3836, 0.8292, 0.8648], ["Si", 0.8846, 0.7851, 0.8925], ["O", 0.715, 0.945, 0.8477], ["O", 0.1746, 0.3352, 0.6376], ["O", 0.409, 0.1424, 0.7704], ["Si", 0.1671, 0.6614, 0.9531], ["O", 0.3128, 0.6648, 0.9653], ["O", 0.2179, 0.086, 0.7331], ["O", 0.6626, 0.8255, 0.9636], ["Zr", 0.453, 0.6074, 0.7838], ["O", 0.0418, 0.3609, 0.6859], ["O", 0.6063, 0.1128, 0.8921], ["O", 0.6933, 0.3396, 0.6367], ["O", 0.6301, 0.0242, 0.759], ["Si", 0.1725, 0.0562, 0.6982], ["O", 0.1841, 0.8623, 0.6355], ["O", 0.6733, 0.3364, 0.9644], ["O", 0.2417, 0.2704, 0.9217], ["O", 0.9638, 0.9991, 0.8248], ["O", 0.8007, 0.4484, 0.6928], ["Zr", 0.5129, 0.2761, 0.8085], ["Si", 0.8779, 0.4089, 0.8209], ["O", 0.7838, 0.028, 0.9217], ["Zr", 0.3763, 0.313, 0.7448], ["O", 0.0129, 0.5657, 0.8056], ["Si", 0.3234, 0.0094, 0.6486], ["Zr", 0.692, 0.1671, 0.9341], ["O", 0.852, 0.1965, 0.9647], ["O", 0.9071, 0.2568, 0.7536], ["O", 0.72, 0.7683, 0.8067], ["O", 0.5039, 0.5185, 0.6365], ["Zr", 0.4417, 0.9396, 0.7816], ["O", 0.7422, 0.0672, 0.7103], ["Zr", 0.0339, 0.1932, 0.9354], ["Si", 0.7486, 0.1632, 0.7385], ["O", 0.1446, 0.8571, 0.8458], ["Zr", 0.4917, 0.6647, 0.6612], ["O", 0.3496, 0.1891, 0.9636], ["Si", 0.8031, 0.8216, 0.7745], ["Si", 0.6851, 0.8569, 0.9289], ["O", 0.3378, 0.4953, 0.8178], ["Zr", 0.2098, 0.7286, 0.8326], ["Zr", 0.5726, 0.0069, 0.8572], ["O", 0.9259, 0.288, 0.8159], ["O", 0.6608, 0.7312, 0.7541], ["O", 0.7883, 0.3764, 0.9167], ["O", 0.8424, 0.6863, 0.6366], ["O", 0.4684, 0.0052, 0.6374], ["O", 0.3898, 0.5273, 0.874], ["O", 0.5279, 0.7922, 0.9129], ["O", 0.3245, 0.4803, 0.7486], ["O", 0.1696, 0.8089, 0.9637], ["Zr", 0.133, 0.0453, 0.8534], ["O", 0.0013, 0.0247, 0.9629], ["O", 0.5354, 0.0295, 0.9622], ["O", 0.0034, 0.5072, 0.6356], ["O", 0.8607, 0.9897, 0.7689], ["O", 0.472, 0.4724, 0.9632], ["O", 0.6723, 0.8281, 0.6364], ["O", 0.481, 0.3766, 0.8412], ["O", 0.2149, 0.8428, 0.7818], ["Zr", 0.345, 0.6647, 0.8925], ["O", 0.9966, 0.3162, 0.9059], ["O", 0.5489, 0.4013, 0.7202], ["O", 0.4918, 0.4251, 0.7804], ["O", 0.8996, 0.6453, 0.9014], ["O", 0.3312, 0.1539, 0.6347], ["O", 0.6798, 0.7704, 0.691], ["O", 0.9878, 0.0003, 0.6356], ["O", 0.3164, 0.4917, 0.6859], ["O", 0.2743, 0.103, 0.8177], ["O", 0.811, 0.5388, 0.7471], ["Si", 0.3511, 0.4121, 0.8477], ["O", 0.0207, 0.9505, 0.8914], ["Zr", 0.8628, 0.356, 0.6612], ["Zr", 0.973, 0.4763, 0.8924], ["Zr", 0.8591, 0.8421, 0.6619], ["O", 0.9547, 0.8153, 0.7729], ["O", 0.6751, 0.2604, 0.7343], ["O", 0.292, 0.0212, 0.6832], ["O", 0.1692, 0.6374, 0.918], ["Si", 0.8006, 0.8678, 0.8361], ["Si", 0.3864, 0.3231, 0.9409], ["O", 0.1483, 0.3361, 0.9665], ["O", 0.0187, 0.5233, 0.9657], ["O", 0.2065, 0.2575, 0.8549]]}, "structure_after_r2scan": {"lattice_angstrom": [[9.228, 5.328, 0.0], [-9.228, 5.328, 0.0], [0.0, 0.0, 45.646]], "sites_fractional": [["Si", 0.0018, 0.502, 0.5999], ["Si", 0.1673, 0.8357, 0.5991], ["Si", 0.9984, 0.9999, 0.6004], ["Si", 0.1671, 0.3332, 0.6008], ["Si", 0.3347, 0.6671, 0.6005], ["Si", 0.3337, 0.1671, 0.5988], ["Si", 0.5014, 0.5003, 0.5997], ["Si", 0.668, 0.8333, 0.6003], ["Si", 0.4973, 0.0014, 0.6007], ["Si", 0.6693, 0.3343, 0.601], ["Si", 0.8345, 0.6671, 0.5998], ["Si", 0.8337, 0.1691, 0.6022], ["C", 0.1685, 0.6684, 0.5871], ["C", 0.3337, 0.0007, 0.5851], ["C", 0.166, 0.167, 0.587], ["C", 0.3329, 0.4994, 0.5868], ["C", 0.5013, 0.8356, 0.5875], ["C", 0.5019, 0.3339, 0.587], ["C", 0.6678, 0.6673, 0.5862], ["C", 0.8328, 0.0021, 0.5874], ["C", 0.666, 0.1659, 0.5875], ["C", 0.8345, 0.501, 0.5865], ["C", 0.0004, 0.8343, 0.5863], ["C", 0.0012, 0.3339, 0.5872], ["Si", 0.167, 0.6668, 0.5453], ["Si", 0.3336, 0.0001, 0.5446], ["Si", 0.1662, 0.1666, 0.5453], ["Si", 0.3328, 0.4996, 0.5454], ["Si", 0.5005, 0.8341, 0.5456], ["Si", 0.5007, 0.3335, 0.5453], ["Si", 0.6669, 0.6668, 0.5451], ["Si", 0.8329, 0.0006, 0.5456], ["Si", 0.6664, 0.1661, 0.5458], ["Si", 0.8333, 0.5001, 0.5453], ["Si", 1.0, 0.8335, 0.5451], ["Si", 0.0001, 0.3331, 0.5456], ["C", 0.1667, 0.5, 0.5315], ["C", 0.3333, 0.8333, 0.5315], ["C", 0.1667, 1.0, 0.5315], ["C", 0.3333, 0.3333, 0.5315], ["C", 0.5, 0.6667, 0.5315], ["C", 0.5, 0.1667, 0.5315], ["C", 0.6667, 0.5, 0.5315], ["C", 0.8333, 0.8333, 0.5315], ["C", 0.6667, 1.0, 0.5315], ["C", 0.8333, 0.3333, 0.5315], ["C", 0.0, 0.6667, 0.5315], ["C", 0.0, 0.1667, 0.5315], ["Si", 0.1667, 0.5, 0.49], ["Si", 0.3333, 0.8333, 0.49], ["Si", 0.1667, 1.0, 0.49], ["Si", 0.3333, 0.3333, 0.49], ["Si", 0.5, 0.6667, 0.49], ["Si", 0.5, 0.1667, 0.49], ["Si", 0.6667, 0.5, 0.49], ["Si", 0.8333, 0.8333, 0.49], ["Si", 0.6667, 1.0, 0.49], ["Si", 0.8333, 0.3333, 0.49], ["Si", 0.0, 0.6667, 0.49], ["Si", 0.0, 0.1667, 0.49], ["C", 0.1667, 0.6667, 0.4762], ["C", 0.3333, 0.0, 0.4762], ["C", 0.1667, 0.1667, 0.4762], ["C", 0.3333, 0.5, 0.4762], ["C", 0.5, 0.8333, 0.4762], ["C", 0.5, 0.3333, 0.4762], ["C", 0.6667, 0.6667, 0.4762], ["C", 0.8333, 0.0, 0.4762], ["C", 0.6667, 0.1667, 0.4762], ["C", 0.8333, 0.5, 0.4762], ["C", 0.0, 0.8333, 0.4762], ["C", 0.0, 0.3333, 0.4762], ["Si", 0.1667, 0.6667, 0.4349], ["Si", 0.3333, 0.0, 0.4349], ["Si", 0.1667, 0.1667, 0.4349], ["Si", 0.3333, 0.5, 0.4349], ["Si", 0.5, 0.8333, 0.4349], ["Si", 0.5, 0.3333, 0.4349], ["Si", 0.6667, 0.6667, 0.4349], ["Si", 0.8333, 0.0, 0.4349], ["Si", 0.6667, 0.1667, 0.4349], ["Si", 0.8333, 0.5, 0.4349], ["Si", 0.0, 0.8333, 0.4349], ["Si", 0.0, 0.3333, 0.4349], ["C", 1.0, 0.5, 0.4212], ["C", 0.1667, 0.8333, 0.4212], ["C", 0.0, 0.0, 0.4212], ["C", 0.1667, 0.3333, 0.4212], ["C", 0.3333, 0.6667, 0.4212], ["C", 0.3333, 0.1667, 0.4212], ["C", 0.5, 0.5, 0.4212], ["C", 0.6667, 0.8333, 0.4212], ["C", 0.5, 1.0, 0.4212], ["C", 0.6667, 0.3333, 0.4212], ["C", 0.8333, 0.6667, 0.4212], ["C", 0.8333, 0.1667, 0.4212], ["Si", 1.0, 0.5, 0.3797], ["Si", 0.1667, 0.8333, 0.3797], ["Si", 0.0, 0.0, 0.3797], ["Si", 0.1667, 0.3333, 0.3797], ["Si", 0.3333, 0.6667, 0.3797], ["Si", 0.3333, 0.1667, 0.3797], ["Si", 0.5, 0.5, 0.3797], ["Si", 0.6667, 0.8333, 0.3797], ["Si", 0.5, 1.0, 0.3797], ["Si", 0.6667, 0.3333, 0.3797], ["Si", 0.8333, 0.6667, 0.3797], ["Si", 0.8333, 0.1667, 0.3797], ["C", 0.1667, 0.6667, 0.3659], ["C", 0.3333, 0.0, 0.3659], ["C", 0.1667, 0.1667, 0.3659], ["C", 0.3333, 0.5, 0.3659], ["C", 0.5, 0.8333, 0.3659], ["C", 0.5, 0.3333, 0.3659], ["C", 0.6667, 0.6667, 0.3659], ["C", 0.8333, 0.0, 0.3659], ["C", 0.6667, 0.1667, 0.3659], ["C", 0.8333, 0.5, 0.3659], ["C", 0.0, 0.8333, 0.3659], ["C", 0.0, 0.3333, 0.3659], ["H", 0.1667, 0.6667, 0.3425], ["H", 0.3333, 0.0, 0.3425], ["H", 0.1667, 0.1667, 0.3425], ["H", 0.3333, 0.5, 0.3425], ["H", 0.5, 0.8333, 0.3425], ["H", 0.5, 0.3333, 0.3425], ["H", 0.6667, 0.6667, 0.3425], ["H", 0.8333, 0.0, 0.3425], ["H", 0.6667, 0.1667, 0.3425], ["H", 0.8333, 0.5, 0.3425], ["H", 0.0, 0.8333, 0.3425], ["H", 0.0, 0.3333, 0.3425], ["Si", 0.9989, 0.4993, 0.0019], ["Si", 0.1658, 0.8301, 0.9995], ["Si", 0.9995, 0.001, 0.9985], ["Si", 0.1624, 0.3324, 0.0016], ["Si", 0.3318, 0.6651, 0.0012], ["Si", 0.3339, 0.1677, 0.9997], ["Si", 0.4937, 0.4931, 0.9995], ["Si", 0.6652, 0.8298, 0.9994], ["Si", 0.5045, 0.0025, 0.998], ["Si", 0.6666, 0.3312, 0.0008], ["Si", 0.8293, 0.6614, 0.9999], ["Si", 0.8349, 0.1688, 0.0005], ["C", 0.1664, 0.6664, 0.0151], ["C", 0.3338, 0.9991, 0.0117], ["C", 0.1664, 0.1657, 0.0137], ["C", 0.3322, 0.499, 0.0138], ["C", 0.4999, 0.8334, 0.0126], ["C", 0.4999, 0.332, 0.014], ["C", 0.6623, 0.6625, 0.013], ["C", 0.8317, 0.9985, 0.0129], ["C", 0.667, 0.1656, 0.014], ["C", 0.8323, 0.4981, 0.0145], ["C", 0.9988, 0.8323, 0.012], ["C", 0.998, 0.3334, 0.0151], ["Si", 0.1665, 0.6667, 0.0557], ["Si", 0.3336, 0.9998, 0.0543], ["Si", 0.1665, 0.1661, 0.0549], ["Si", 0.3334, 0.4999, 0.0552], ["Si", 0.5002, 0.8338, 0.0546], ["Si", 0.5, 0.3333, 0.0552], ["Si", 0.6654, 0.6655, 0.0547], ["Si", 0.833, 0.9996, 0.0546], ["Si", 0.6666, 0.1662, 0.0551], ["Si", 0.8331, 0.4995, 0.0554], ["Si", 0.9999, 0.8334, 0.0544], ["Si", 0.9992, 0.3332, 0.0558], ["C", 0.1667, 0.5, 0.0688], ["C", 0.3333, 0.8333, 0.0688], ["C", 0.1667, 1.0, 0.0688], ["C", 0.3333, 0.3333, 0.0688], ["C", 0.5, 0.6667, 0.0688], ["C", 0.5, 0.1667, 0.0688], ["C", 0.6667, 0.5, 0.0688], ["C", 0.8333, 0.8333, 0.0688], ["C", 0.6667, 1.0, 0.0688], ["C", 0.8333, 0.3333, 0.0688], ["C", 0.0, 0.6667, 0.0688], ["C", 0.0, 0.1667, 0.0688], ["Si", 0.1667, 0.5, 0.1103], ["Si", 0.3333, 0.8333, 0.1103], ["Si", 0.1667, 1.0, 0.1103], ["Si", 0.3333, 0.3333, 0.1103], ["Si", 0.5, 0.6667, 0.1103], ["Si", 0.5, 0.1667, 0.1103], ["Si", 0.6667, 0.5, 0.1103], ["Si", 0.8333, 0.8333, 0.1103], ["Si", 0.6667, 1.0, 0.1103], ["Si", 0.8333, 0.3333, 0.1103], ["Si", 0.0, 0.6667, 0.1103], ["Si", 0.0, 0.1667, 0.1103], ["C", 0.1667, 0.6667, 0.1241], ["C", 0.3333, 0.0, 0.1241], ["C", 0.1667, 0.1667, 0.1241], ["C", 0.3333, 0.5, 0.1241], ["C", 0.5, 0.8333, 0.1241], ["C", 0.5, 0.3333, 0.1241], ["C", 0.6667, 0.6667, 0.1241], ["C", 0.8333, 0.0, 0.1241], ["C", 0.6667, 0.1667, 0.1241], ["C", 0.8333, 0.5, 0.1241], ["C", 0.0, 0.8333, 0.1241], ["C", 0.0, 0.3333, 0.1241], ["Si", 0.1667, 0.6667, 0.1655], ["Si", 0.3333, 0.0, 0.1655], ["Si", 0.1667, 0.1667, 0.1655], ["Si", 0.3333, 0.5, 0.1655], ["Si", 0.5, 0.8333, 0.1655], ["Si", 0.5, 0.3333, 0.1655], ["Si", 0.6667, 0.6667, 0.1655], ["Si", 0.8333, 0.0, 0.1655], ["Si", 0.6667, 0.1667, 0.1655], ["Si", 0.8333, 0.5, 0.1655], ["Si", 0.0, 0.8333, 0.1655], ["Si", 0.0, 0.3333, 0.1655], ["C", 1.0, 0.5, 0.1792], ["C", 0.1667, 0.8333, 0.1792], ["C", 0.0, 0.0, 0.1792], ["C", 0.1667, 0.3333, 0.1792], ["C", 0.3333, 0.6667, 0.1792], ["C", 0.3333, 0.1667, 0.1792], ["C", 0.5, 0.5, 0.1792], ["C", 0.6667, 0.8333, 0.1792], ["C", 0.5, 1.0, 0.1792], ["C", 0.6667, 0.3333, 0.1792], ["C", 0.8333, 0.6667, 0.1792], ["C", 0.8333, 0.1667, 0.1792], ["Si", 1.0, 0.5, 0.2206], ["Si", 0.1667, 0.8333, 0.2206], ["Si", 0.0, 0.0, 0.2206], ["Si", 0.1667, 0.3333, 0.2206], ["Si", 0.3333, 0.6667, 0.2206], ["Si", 0.3333, 0.1667, 0.2206], ["Si", 0.5, 0.5, 0.2206], ["Si", 0.6667, 0.8333, 0.2206], ["Si", 0.5, 1.0, 0.2206], ["Si", 0.6667, 0.3333, 0.2206], ["Si", 0.8333, 0.6667, 0.2206], ["Si", 0.8333, 0.1667, 0.2206], ["C", 0.1667, 0.6667, 0.2345], ["C", 0.3333, 0.0, 0.2345], ["C", 0.1667, 0.1667, 0.2345], ["C", 0.3333, 0.5, 0.2345], ["C", 0.5, 0.8333, 0.2345], ["C", 0.5, 0.3333, 0.2345], ["C", 0.6667, 0.6667, 0.2345], ["C", 0.8333, 0.0, 0.2345], ["C", 0.6667, 0.1667, 0.2345], ["C", 0.8333, 0.5, 0.2345], ["C", 0.0, 0.8333, 0.2345], ["C", 0.0, 0.3333, 0.2345], ["H", 0.1667, 0.6667, 0.2579], ["H", 0.3333, 0.0, 0.2579], ["H", 0.1667, 0.1667, 0.2579], ["H", 0.3333, 0.5, 0.2579], ["H", 0.5, 0.8333, 0.2579], ["H", 0.5, 0.3333, 0.2579], ["H", 0.6667, 0.6667, 0.2579], ["H", 0.8333, 0.0, 0.2579], ["H", 0.6667, 0.1667, 0.2579], ["H", 0.8333, 0.5, 0.2579], ["H", 0.0, 0.8333, 0.2579], ["H", 0.0, 0.3333, 0.2579], ["O", 0.8013, 0.7268, 0.8601], ["O", 0.8595, 0.4068, 0.8552], ["O", 0.149, 0.5475, 0.8638], ["O", 0.1673, 0.18, 0.686], ["Zr", 0.7128, 0.4901, 0.9341], ["O", 0.8132, 0.6378, 0.9649], ["Si", 0.7248, 0.3992, 0.7181], ["Zr", 0.2501, 0.5433, 0.7171], ["O", 0.3489, 0.669, 0.6363], ["O", 0.1136, 0.5894, 0.737], ["O", 0.7154, 0.3354, 0.8058], ["Si", 0.1808, 0.3264, 0.6719], ["O", 0.0061, 0.8932, 0.6941], ["O", 0.8376, 0.1862, 0.6379], ["O", 0.3853, 0.7348, 0.8081], ["Zr", 0.9384, 0.1321, 0.787], ["Zr", 0.1749, 0.9964, 0.7771], ["O", 0.4207, 0.7224, 0.6997], ["O", 0.4302, 0.7239, 0.7558], ["Zr", 0.9947, 0.6142, 0.7655], ["O", 0.1268, 0.1587, 0.7767], ["Zr", 0.6082, 0.8136, 0.7247], ["O", 0.5092, 0.0355, 0.8172], ["O", 0.5148, 0.3592, 0.9183], ["O", 0.7514, 0.7458, 0.916], ["O", 0.375, 0.7959, 0.865], ["Si", 0.8756, 0.7604, 0.893], ["O", 0.6931, 0.9006, 0.8455], ["O", 0.1688, 0.3275, 0.6371], ["O", 0.4, 0.1189, 0.7688], ["Si", 0.164, 0.6554, 0.9529], ["O", 0.3099, 0.6593, 0.9651], ["O", 0.2124, 0.0696, 0.7317], ["O", 0.658, 0.8155, 0.9637], ["Zr", 0.4385, 0.5673, 0.7841], ["O", 0.081, 0.3817, 0.6895], ["O", 0.5962, 0.0856, 0.8913], ["O", 0.6883, 0.3387, 0.6365], ["O", 0.5929, 0.0053, 0.7491], ["Si", 0.1635, 0.0325, 0.6971], ["O", 0.1835, 0.8581, 0.6351], ["O", 0.67, 0.3267, 0.9648], ["O", 0.2392, 0.2673, 0.9218], ["O", 0.943, 0.9565, 0.8242], ["O", 0.8157, 0.4874, 0.6904], ["Zr", 0.4996, 0.2387, 0.8086], ["Si", 0.8673, 0.3763, 0.8214], ["O", 0.7759, 0.0106, 0.9212], ["Zr", 0.3816, 0.286, 0.7433], ["O", 0.0032, 0.5307, 0.8057], ["Si", 0.3235, 0.004, 0.648], ["Zr", 0.6866, 0.1498, 0.9339], ["O", 0.8474, 0.1855, 0.9644], ["O", 0.8774, 0.2081, 0.7537], ["O", 0.7038, 0.7154, 0.8071], ["O", 0.5035, 0.5074, 0.6354], ["Zr", 0.4284, 0.897, 0.7796], ["O", 0.757, 0.012, 0.7098], ["Zr", 0.0319, 0.1844, 0.9367], ["Si", 0.7426, 0.1242, 0.7314], ["O", 0.1372, 0.8262, 0.8448], ["Zr", 0.4899, 0.6483, 0.6607], ["O", 0.3443, 0.1821, 0.9638], ["Si", 0.7815, 0.7724, 0.7745], ["Si", 0.6791, 0.8402, 0.929], ["O", 0.3224, 0.455, 0.818], ["Zr", 0.2011, 0.6927, 0.8335], ["Zr", 0.5618, 0.9748, 0.8571], ["O", 0.9078, 0.2496, 0.8165], ["O", 0.6456, 0.6712, 0.7534], ["O", 0.777, 0.3558, 0.9165], ["O", 0.8399, 0.6778, 0.6359], ["O", 0.469, 0.0014, 0.6372], ["O", 0.3829, 0.4981, 0.8736], ["O", 0.5219, 0.7683, 0.9126], ["O", 0.3148, 0.443, 0.7476], ["O", 0.1673, 0.8033, 0.9633], ["Zr", 0.1192, 0.0101, 0.8519], ["O", 0.0002, 0.0166, 0.963], ["O", 0.5315, 0.0202, 0.9622], ["O", 1.0, 0.5019, 0.6358], ["O", 0.8012, 0.9314, 0.7698], ["O", 0.4727, 0.4664, 0.963], ["O", 0.6689, 0.8192, 0.6369], ["O", 0.4684, 0.3396, 0.8412], ["O", 0.2075, 0.8157, 0.7789], ["Zr", 0.3372, 0.6333, 0.8935], ["O", 0.9877, 0.2997, 0.9067], ["O", 0.5543, 0.3559, 0.72], ["O", 0.4799, 0.3892, 0.7805], ["O", 0.8937, 0.6244, 0.9027], ["O", 0.3312, 0.1495, 0.6347], ["O", 0.6698, 0.7342, 0.6908], ["O", 0.9829, 0.9892, 0.6362], ["O", 0.3377, 0.4564, 0.6848], ["O", 0.2628, 0.0723, 0.8158], ["O", 0.8069, 0.4794, 0.7484], ["Si", 0.3398, 0.3771, 0.8482], ["O", 0.0133, 0.9227, 0.8901], ["Zr", 0.8505, 0.3585, 0.6607], ["Zr", 0.9643, 0.459, 0.8934], ["Zr", 0.8536, 0.8272, 0.6619], ["O", 0.9399, 0.7827, 0.7711], ["O", 0.7209, 0.2421, 0.713], ["O", 0.2928, 0.0112, 0.6827], ["O", 0.1643, 0.6253, 0.9179], ["Si", 0.782, 0.8238, 0.8358], ["Si", 0.383, 0.3157, 0.9411], ["O", 0.1475, 0.3316, 0.9665], ["O", 0.0156, 0.5176, 0.9655], ["O", 0.1963, 0.2217, 0.8555]]}, "definitions": "The barrier for holes is the channel's valence edge less the insulator's, and that for electrons is the insulator's conduction edge less the channel's. By our own rule, the glass's valence edge passes over one filled level for every 20 anions, which in oxides usually puts it 0.2 to 0.7 eV under the highest, and with nitrogen can put it further. Its conduction edge passes over up to as many empty levels that are spread over fewer than ten atoms.", "run_times": ["r²SCAN and HSE06 on the channel's crystal (8 atoms): 8 s on 16 vCPUs (Intel Xeon).", "melt, quench and vibrations of the glass with PET-MAD, 6 runs (105 atoms): 1,181 to 1,304 s each on 4 vCPUs (Intel Xeon).", "r²SCAN relaxation of the glass in the DFT code, 6 runs (105 atoms): 92 to 478 s each on 16 vCPUs (AMD EPYC, Intel Xeon).", "levels of the glass in the DFT code, once with HSE06 and twice with dielectric-dependent PBE0, 6 runs (105 atoms): 206 to 408 s each on 16 vCPUs (AMD EPYC, Intel Xeon).", "melt and quench of the insulator on the channel with PET-MAD, 10 runs (279 atoms): 1,068 to 6,969 s each on 16 vCPUs (AMD EPYC).", "r²SCAN relaxation of the stack in the DFT code, 10 runs (375 atoms): 215 to 533 s each on 16 vCPUs (AMD EPYC, Intel Xeon)."]}